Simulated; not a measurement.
{"formula": "La2RuIr3Si4", "space_group": "P-4m2", "property": "relaxed structure and formation energy", "method": {"name": "r²SCAN", "program": "dft", "known_error": "On alloys and other crystals with few anions or none in our tests, it missed measured formation enthalpies by 0.05 eV per atom and volumes by 1.5% on average. Its competing phases and elements may have used any of our builds. Put on one zero, their energies agreed within 0.13 meV per atom in nine of ten, but about one magnetic run in fifty ended in another state."}, "notes": ["A learned potential took the relaxation's first steps, and DFT finished it. No distortion of lower symmetry was looked for, except any that an order of spins or orbitals brings, so the crystal may be unstable against one.", "The values with spin–orbit coupling rest on a further run, with no atom moved. All the others leave it out.", "The hull is built from a list of measured and predicted phases of these elements, in the same method. Most of those were relaxed by a learned potential and then loosely by DFT, which in a few left the potential's cell as it was.", "In our tests the cohesive energies of 22 transition metals missed by 0.4 eV per atom on average, and a compound carries its elements' errors in proportion.", "The states at the Fermi level are averaged over about 0.1 eV.", "A label such as Ir1 counts that element's sites, in the structure's order.", "The formation energy is relative to double hcp La, hcp Ru, fcc Ir and diamond Si."], "values": {"formation_energy_eV_per_atom": -1.058, "energy_above_hull_meV_per_atom": 37, "cohesive_energy_eV_per_atom": 6.48, "band_gap_eV": 0.0, "states_at_fermi_level_per_eV_per_atom": 0.49, "unenhanced_sommerfeld_coefficient_mJ_per_K2_per_mol_of_atoms": 1.16, "density_g_per_cm3": 10.07, "volume_Å3_per_atom": 17.61, "magnetic_order": "none", "formation_energy_with_spin_orbit_eV_per_atom": -1.055, "band_gap_with_spin_orbit_eV": 0.0, "states_at_fermi_level_with_spin_orbit_per_eV_per_atom": 0.48, "dimensions_of_bonding": 3, "is_polar": false, "nearest_neighbours_Å": {"Ir–Si": 2.43, "Ru–Si": 2.43, "La–Si": 3.22}, "neighbours": {"La": "8 Si (4 at 3.22 and 4 at 3.26 Å), 6 Ir (4 at 3.23 and 2 at 3.26 Å) and 2 Ru at 3.26 Å [1 more Si at 3.66 Å]", "Ru": "4 Si at 2.43 Å, 4 Ir at 3.00 Å and 4 La at 3.26 Å", "Ir1": "4 Si at 2.43 Å, 4 Ru at 3.00 Å and 4 La at 3.26 Å", "Ir2": "5 Si (4 at 2.45 and 1 at 2.48 Å) and 4 La at 3.23 Å", "Si1 and Si2": "4 Ir at 2.45 Å, 4 Si at 3.00 Å and 4 La at 3.22 Å", "Si3": "2 Ru at 2.43 Å, 3 Ir (2 at 2.43 and 1 at 2.48 Å) and 4 La at 3.26 Å [1 more La at 3.66 Å]"}, "shortest_distances_of_other_pairs_Å": {"Ir–Ir": 3.88}, "lowest_mixture_of_other_formulas": [{"formula": "LaIr2Si2", "space_group": "I4/mmm", "share_of_atoms": 0.5, "formation_energy_eV_per_atom": -1.125, "structure_is_from": "the Materials Project"}, {"formula": "LaRuIrSi2", "space_group": "I-4m2", "share_of_atoms": 0.5, "formation_energy_eV_per_atom": -1.065, "structure_is_from": "OQMD"}], "energy_above_that_mixture_meV_per_atom": 37}, "structure": {"cell": {"a": 4.241, "c": 9.792}, "sites": [["La", "2g", 0, 0.5, 0.2523], ["Ru", "1a", 0, 0, 0], ["Ir", "1b", 0.5, 0.5, 0], ["Ir", "2g", 0, 0.5, 0.6256], ["Si", "1c", 0.5, 0.5, 0.5], ["Si", "1d", 0, 0, 0.5], ["Si", "2g", 0, 0.5, 0.8789]], "relaxed_in": "r²SCAN", "before_relaxation": {"source": "a calculated one from the Alexandria database", "space_group": "P-4m2", "cell": {"a": 4.257, "c": 9.825}, "sites": [["La", "2g", 0, 0.5, 0.2528], ["Ru", "1a", 0, 0, 0], ["Ir", "1b", 0.5, 0.5, 0], ["Ir", "2g", 0, 0.5, 0.6254], ["Si", "1c", 0.5, 0.5, 0.5], ["Si", "1d", 0, 0, 0.5], ["Si", "2g", 0, 0.5, 0.8777]]}}, "notes_on_the_results": {"notes": ["Another structure of this formula, one built by analogy with a form of Nd₂RuRh₃Si₄, in space group P-4m2 too but with its atoms arranged differently, lies 37 meV per atom below the crystal. That structure has a formation energy of −1.095 eV per atom and 17.7 Å³ per atom, and is listed with 10 atoms in its primitive cell. On its own mesh of k-points, that structure's gap is zero in r²SCAN.", "No lower state came from starting with parallel spins."]}, "run_times": {"relaxation_and_ground_state": ["The learned potential PET-MAD, first guess at the structure, which DFT may not use (10 atoms): 14 s on 4 vCPUs (Intel Xeon).", "r²SCAN single point, 5 runs (10 atoms): from 11 s (196 k-points, light settings) to 21 s (486 k-points) on 4 vCPUs, summing to 84 s.", "r²SCAN relaxation (10 atoms, 216 k-points, 6 steps): 50 s on 4 vCPUs (Intel Xeon).", "r²SCAN single point with band energies (10 atoms, 256 k-points, bands at 126 k-points): 9 s on 16 vCPUs (AMD EPYC).", "r²SCAN single point with density of states (10 atoms, 147 k-points, 1,176-point k-mesh for the density of states): 22 s on 4 vCPUs (AMD EPYC).", "r²SCAN+SOC single point with density of states (10 atoms, 147 k-points, 1,176-point k-mesh for the density of states): 26 s on 16 vCPUs (AMD EPYC).", "Together these used 21 vCPU-minutes."]}}